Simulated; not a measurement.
{"material": "amorphous SiO₂/largely crystalline HfO₂ with an oxide layer of 75% Zr and 25% Al", "family": "dipole layers between amorphous silica and largely crystalline hafnia", "design": {"dopant": "Zr", "codopant": "Al", "share": 25}, "added_cations_1e14_per_cm2": {"Al": 1.81, "Zr": 5.44}, "method": "Learned potentials made this structure. NEP89 quenched the two films, and PET-MAD relaxed them, and then, with every mass set to 25 u, melted the middle of the stack at 5000 K, held it at 3200 K for 4.5 ps, cooled it to 1400 K in 9 ps and then to 100 K, and relaxed it. r²SCAN at 500 eV (PAW, Γ point, dipole correction) then relaxed it for up to 12 steps, towards 0.12 eV/Å. Atoms tagged 0 stayed where the potentials put them, and those tagged 2 moved as one body. The undoped stacks' and crystalline oxides' values were calculated beforehand in the DFT code, with the same PAW files. A threshold shift is the vacuum step of a blank, which is the same stack with a layer of HfO₂, less this stack's.", "check_against_measurements": "This method missed its check: for six elements, differences between mean shifts were 0.32 V off, where 0.25 was allowed and predicting no change gives 0.44. That supports a large change's direction, and not its size. The other quantities are unchecked. Measured with Al alone, in other stacks: +40 mV for each 10¹⁴/cm² (Suarez-Segovia et al., IEEE Electron Device Letters), and +0.12 V for 0.56 nm of its oxide (Zheng et al., IEEE Transactions on Electron Devices, 2022). No measured shift was compared for Zr.", "limits": "There is no silicon channel, gate metal or fixed charge, and the layer was put at the interface by hand. The potentials have no explicit long-range electrostatics. PET-MAD's energies favour large dipoles more than r²SCAN's do, so it probably exaggerates differences between layers. The slab's free faces can set its gap. The melt's height is fixed by an assumed volume for each oxide, which the added thickness mostly repeats.", "note": "This is one small glass. Its step scatters from glass to glass by 0.6 to 1.2 V, depending on the layer, so only the mean of many is a prediction. A state's shares are as the DFT code divides it among the atoms, and another division would give other shares.", "zero_of_the_shifts": "The blank only adds HfO₂ to HfO₂, which should shift nothing, yet its vacuum step lies 0.26 ± 0.05 V from that of the stack with no layer, for an unknown cause. So the zero of these shifts is unsure by about that much, and those from the blank were mostly more negative than the measured ones. This layer's mean shift is negative from the blank and positive from the stack with no layer, so the calculation doesn't show which way it moves a threshold.", "threshold_shift_of_all_cells_V": {"mean": -0.049, "standard_error": 0.066, "cells": 128, "mean_from_the_stack_with_no_layer": 0.216}, "r2SCAN": {"vacuum_step_hafnia_less_silica_eV": -0.918, "slab_gap_eV": 4.068, "highest_filled_state_shares": {"O": 0.95, "Si": 0.0, "Hf": 0.05, "Zr": 0.0, "Al": 0.0}, "lowest_empty_state_shares": {"O": 0.41, "Si": 0.02, "Hf": 0.04, "Zr": 0.53, "Al": 0.01}, "threshold_shift_V": -0.69, "largest_force_left_eV_per_angstrom": 0.085, "dopants": {"Al": {"effective_coordination_number": 4.19, "oxygen_bond_angstrom": 1.803, "share_of_its_oxygens_on_Si": 0.44, "share_of_its_oxygens_on_Hf": 0.33}, "Zr": {"effective_coordination_number": 4.78, "oxygen_bond_angstrom": 2.045, "share_of_its_oxygens_on_Si": 0.38, "share_of_its_oxygens_on_Hf": 0.46}}, "Si_O_Si_bridges": 42, "oxygens_on_one_Si": 12, "O_O_bonds": 0}, "structure_from_the_learned_potentials": {"cell_angstrom": [10.5, 10.5, 29.0], "elements": "O O O Si O Si O Si O O O Si Si O Si O Si O O Si O O O Si Si O O O Si Si O Si O Si O Si O Si O Si O O Si O Si O O O O Si O O O O O O O O O O Si O Si O Si O O O O O Si O Hf Hf O Hf O O O O O O Hf O Hf Hf O Hf O Hf O O O O O Hf Hf Hf O O Hf O Hf O O O O Hf Hf O O O Hf O O O Hf O O Hf O O O Hf O O O O O O Hf O Hf O O O Hf O O Hf O O Hf O O O O O Zr Zr Zr Al O O O O O Zr O Al O Zr Zr O O O O", "tags": "11101001101000111110100100000011100101010110010010110101001111001000111022211212212212111122111211121212112121212212112221222121211121221212122111111111111111111111111", "positions_angstrom": [[2.727, 5.839, 9.99], [5.37, 0.496, 16.165], [3.782, 1.974, 12.363], [3.048, 6.274, 8.476], [4.412, 6.78, 12.014], [3.704, 4.766, 6.011], [3.866, 1.414, 7.521], [8.1, 8.238, 13.414], [0.714, 9.226, 13.015], [5.513, 8.206, 5.396], [7.544, 10.172, 17.659], [8.765, 9.824, 6.329], [5.03, 0.634, 8.338], [2.208, 0.648, 5.572], [4.194, 9.514, 10.248], [6.606, 7.614, 13.181], [5.642, 7.335, 9.026], [9.581, 0.558, 12.078], [8.536, 1.602, 9.873], [8.962, 6.721, 6.52], [0.066, 5.901, 15.582], [8.94, 5.704, 7.8], [10.147, 10.12, 5.484], [3.018, 5.988, 11.571], [7.987, 1.631, 8.315], [7.657, 6.452, 5.549], [0.04, 3.918, 8.957], [5.44, 9.821, 7.446], [5.764, 9.775, 5.84], [8.961, 4.293, 8.596], [4.697, 0.506, 9.89], [5.682, 6.292, 12.919], [1.008, 1.298, 9.206], [3.611, 1.467, 5.921], [2.461, 5.691, 5.408], [1.05, 5.016, 16.529], [8.666, 0.412, 7.518], [9.126, 1.943, 11.368], [1.766, 6.825, 7.655], [1.293, 10.191, 9.154], [6.324, 6.992, 7.593], [7.878, 4.342, 9.885], [3.704, 3.196, 11.316], [6.371, 1.542, 8.388], [6.106, 6.777, 5.988], [2.506, 1.865, 15.166], [8.414, 3.063, 7.666], [5.112, 5.533, 5.585], [2.76, 9.563, 9.439], [1.471, 6.856, 6.046], [5.636, 8.674, 9.97], [0.311, 9.5, 10.301], [4.819, 0.511, 5.244], [3.231, 4.514, 12.185], [8.879, 8.308, 6.925], [5.18, 3.59, 10.604], [3.632, 4.993, 7.631], [3.628, 3.132, 5.598], [3.744, 9.364, 11.746], [0.033, 2.763, 11.211], [10.148, 9.594, 11.792], [6.559, 5.118, 12.208], [1.202, 9.896, 5.991], [1.726, 8.403, 5.511], [6.433, 4.662, 10.613], [1.096, 9.805, 7.595], [4.09, 7.516, 8.674], [7.354, 10.024, 5.512], [8.144, 2.686, 12.396], [2.502, 3.085, 10.189], [0.928, 2.798, 9.861], [10.402, 6.494, 5.778], [4.126, 9.394, 23.322], [9.383, 9.389, 23.334], [5.273, 0.641, 23.756], [3.426, 9.358, 19.661], [1.799, 4.095, 20.085], [0.346, 2.389, 21.937], [8.848, 8.625, 12.028], [5.598, 5.893, 21.937], [5.269, 4.144, 23.751], [9.448, 4.191, 19.599], [4.122, 5.89, 23.321], [8.129, 2.389, 21.751], [5.784, 0.828, 18.234], [1.464, 0.641, 22.219], [0.176, 0.859, 16.608], [0.406, 7.701, 18.488], [5.128, 9.373, 18.432], [8.428, 5.897, 19.616], [0.349, 9.391, 21.939], [8.124, 5.892, 21.75], [1.969, 1.967, 18.02], [7.035, 5.712, 18.043], [4.292, 4.231, 19.848], [1.459, 7.64, 22.215], [5.743, 4.096, 18.465], [3.13, 2.442, 19.605], [6.994, 7.776, 19.787], [2.833, 0.646, 23.694], [0.71, 0.436, 18.565], [0.026, 7.635, 23.749], [2.888, 5.738, 19.578], [5.268, 7.641, 23.752], [4.577, 2.515, 18.008], [6.986, 0.6, 20.07], [8.087, 0.641, 23.712], [5.656, 7.406, 18.139], [4.123, 2.39, 23.324], [1.846, 0.645, 20.19], [2.872, 5.887, 21.732], [9.522, 7.672, 19.981], [1.46, 4.139, 22.217], [2.878, 9.402, 21.734], [7.125, 2.532, 18.148], [5.604, 9.394, 21.942], [8.403, 2.561, 19.71], [5.051, 5.914, 14.361], [2.829, 4.142, 23.69], [9.381, 2.386, 23.334], [0.344, 5.888, 21.934], [1.663, 7.424, 20.075], [8.083, 7.642, 23.707], [6.714, 4.142, 22.233], [0.026, 4.138, 23.751], [7.739, 9.44, 14.483], [2.876, 2.389, 21.733], [10.173, 8.546, 15.98], [2.83, 7.643, 23.684], [9.562, 0.917, 19.641], [8.278, 9.486, 19.597], [4.189, 7.392, 19.615], [9.378, 5.887, 23.333], [6.995, 7.735, 16.423], [8.083, 4.14, 23.707], [8.133, 9.399, 21.751], [4.121, 1.396, 14.269], [0.03, 0.638, 23.754], [4.474, 5.645, 17.624], [6.718, 0.642, 22.236], [4.464, 7.97, 16.417], [5.603, 2.391, 21.943], [6.713, 7.642, 22.234], [4.293, 0.727, 19.745], [1.93, 9.281, 18.291], [7.81, 4.612, 15.362], [1.622, 6.011, 17.785], [6.934, 4.194, 20.145], [8.411, 6.27, 16.139], [7.574, 2.901, 14.327], [8.996, 10.242, 16.194], [0.311, 7.467, 14.789], [2.431, 4.706, 15.738], [5.665, 2.59, 14.407], [1.913, 6.938, 12.219], [5.961, 6.031, 9.893], [8.4, 1.43, 15.269], [3.675, 6.227, 15.726], [9.48, 6.348, 17.863], [1.329, 2.21, 16.377], [9.817, 9.415, 18.235], [5.729, 9.235, 15.454], [2.621, 8.609, 13.132], [0.344, 3.613, 16.738], [9.075, 7.15, 14.131], [2.154, 7.483, 14.842], [4.17, 9.756, 14.197]]}, "structure_after_r2SCAN": {"cell_angstrom": [10.5, 10.5, 29.0], "elements": "O O O Si O Si O Si O O O Si Si O Si O Si O O Si O O O Si Si O O O Si Si O Si O Si O Si O Si O Si O O Si O Si O O O O Si O O O O O O O O O O Si O Si O Si O O O O O Si O Hf Hf O Hf O O O O O O Hf O Hf Hf O Hf O Hf O O O O O Hf Hf Hf O O Hf O Hf O O O O Hf Hf O O O Hf O O O Hf O O Hf O O O Hf O O O O O O Hf O Hf O O O Hf O O Hf O O Hf O O O O O Zr Zr Zr Al O O O O O Zr O Al O Zr Zr O O O O", "tags": "11101001101000111110100100000011100101010110010010110101001111001000111022211212212212111122111211121212112121212212112221222121211121221212122111111111111111111111111", "positions_angstrom": [[2.703, 5.84, 9.984], [5.489, 0.423, 15.939], [3.865, 1.878, 12.229], [3.048, 6.274, 8.476], [4.306, 6.788, 12.053], [3.704, 4.766, 6.011], [3.866, 1.414, 7.521], [8.09, 8.214, 13.2], [0.669, 8.963, 13.002], [5.513, 8.206, 5.396], [7.737, 10.152, 17.467], [8.765, 9.824, 6.329], [5.03, 0.634, 8.338], [2.208, 0.648, 5.572], [4.222, 9.502, 10.163], [6.569, 7.634, 12.999], [5.643, 7.317, 9.022], [9.733, 0.501, 12.036], [8.577, 1.564, 9.853], [8.962, 6.721, 6.52], [0.148, 5.887, 15.233], [8.94, 5.704, 7.8], [10.147, 10.12, 5.484], [2.96, 5.896, 11.577], [7.987, 1.631, 8.315], [7.657, 6.452, 5.549], [0.04, 3.918, 8.957], [5.44, 9.821, 7.446], [5.764, 9.775, 5.84], [8.961, 4.293, 8.596], [4.781, 0.494, 9.908], [5.653, 6.285, 12.872], [1.01, 1.296, 9.186], [3.611, 1.467, 5.921], [2.461, 5.691, 5.408], [1.135, 4.995, 16.169], [8.666, 0.412, 7.518], [9.197, 1.873, 11.337], [1.766, 6.825, 7.655], [1.364, 10.209, 9.122], [6.324, 6.992, 7.593], [7.886, 4.347, 9.875], [3.757, 3.128, 11.23], [6.371, 1.542, 8.388], [6.106, 6.777, 5.988], [2.595, 1.772, 14.951], [8.414, 3.063, 7.666], [5.112, 5.533, 5.585], [2.878, 9.656, 9.231], [1.471, 6.856, 6.046], [5.662, 8.646, 9.968], [0.484, 9.445, 10.298], [4.819, 0.511, 5.244], [3.309, 4.43, 12.127], [8.879, 8.308, 6.925], [5.215, 3.532, 10.513], [3.632, 4.993, 7.631], [3.628, 3.132, 5.598], [3.568, 9.312, 11.574], [0.074, 2.743, 11.195], [10.21, 9.504, 11.73], [6.506, 5.099, 12.16], [1.202, 9.896, 5.991], [1.726, 8.403, 5.511], [6.427, 4.632, 10.572], [1.096, 9.805, 7.595], [4.09, 7.516, 8.674], [7.354, 10.024, 5.512], [8.172, 2.612, 12.314], [2.528, 3.069, 10.127], [0.947, 2.797, 9.833], [10.402, 6.494, 5.778], [4.35, 9.351, 23.066], [9.607, 9.346, 23.078], [5.497, 0.598, 23.5], [3.628, 9.352, 19.418], [2.011, 4.076, 19.81], [0.571, 2.346, 21.682], [8.838, 8.618, 11.811], [5.822, 5.85, 21.681], [5.493, 4.1, 23.495], [9.653, 4.134, 19.35], [4.346, 5.847, 23.065], [8.353, 2.346, 21.495], [5.973, 0.802, 18.001], [1.688, 0.598, 21.964], [0.314, 0.806, 16.361], [0.606, 7.642, 18.232], [5.344, 9.349, 18.231], [8.642, 5.837, 19.365], [0.574, 9.347, 21.683], [8.348, 5.849, 21.494], [2.1, 1.967, 17.766], [7.205, 5.692, 17.822], [4.509, 4.168, 19.648], [1.683, 7.596, 21.96], [5.936, 4.055, 18.247], [3.31, 2.41, 19.338], [7.201, 7.744, 19.568], [3.057, 0.602, 23.439], [0.911, 0.376, 18.297], [0.25, 7.592, 23.493], [3.121, 5.698, 19.329], [5.492, 7.598, 23.497], [4.75, 2.492, 17.758], [7.203, 0.575, 19.832], [8.311, 0.598, 23.457], [5.838, 7.381, 17.962], [4.347, 2.347, 23.068], [2.063, 0.59, 19.919], [3.096, 5.844, 21.476], [9.73, 7.61, 19.724], [1.684, 4.096, 21.961], [3.102, 9.358, 21.478], [7.308, 2.493, 17.901], [5.828, 9.35, 21.686], [8.607, 2.504, 19.454], [5.115, 5.934, 14.341], [3.053, 4.099, 23.434], [9.605, 2.343, 23.078], [0.568, 5.845, 21.678], [1.855, 7.339, 19.802], [8.308, 7.598, 23.451], [6.938, 4.098, 21.977], [0.25, 4.094, 23.496], [7.786, 9.432, 14.25], [3.1, 2.345, 21.477], [10.16, 8.452, 15.694], [3.054, 7.6, 23.429], [9.778, 0.864, 19.393], [8.494, 9.451, 19.355], [4.384, 7.388, 19.429], [9.602, 5.844, 23.077], [7.129, 7.743, 16.232], [8.307, 4.097, 23.451], [8.357, 9.355, 21.495], [4.236, 1.311, 14.134], [0.254, 0.595, 23.498], [4.594, 5.608, 17.505], [6.942, 0.599, 21.98], [4.58, 7.948, 16.296], [5.827, 2.348, 21.687], [6.937, 7.599, 21.978], [4.505, 0.716, 19.506], [2.137, 9.227, 18.04], [7.896, 4.612, 15.206], [1.826, 5.993, 17.398], [7.153, 4.139, 19.895], [8.548, 6.28, 15.922], [7.621, 2.879, 14.235], [9.12, 10.195, 15.972], [0.34, 7.478, 14.415], [2.502, 4.661, 15.358], [5.706, 2.593, 14.305], [1.822, 6.754, 12.283], [5.913, 5.997, 9.874], [8.476, 1.401, 15.119], [3.684, 6.214, 15.691], [9.686, 6.278, 17.606], [1.419, 2.192, 16.136], [10.028, 9.355, 17.984], [5.819, 9.147, 15.242], [2.708, 8.472, 13.068], [0.431, 3.601, 16.445], [9.043, 7.089, 13.869], [2.224, 7.51, 14.803], [4.252, 9.666, 14.003]]}, "run_times": ["melt and quench of 2 cells with the learned potential PET-MAD, 64 runs (167 atoms): 2,811 to 7,148 s each on 4 vCPUs (AMD EPYC, Intel Xeon).", "r²SCAN relaxation, 128 runs (167 atoms): 130 to 963 s each on 16 vCPUs (AMD EPYC, Intel Xeon).", "HSE06 single point, 4 runs (167 atoms): 444 to 1,041 s each on 16 vCPUs (AMD EPYC, Intel Xeon)."]}